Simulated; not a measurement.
{"formula": "AgMg2AlTe4", "space_group": "I-42m", "property": "point defect", "of": {"defect": "Mg on Ag's site"}, "method": {"name": "r²SCAN+rVV10 supercell at one k-point, searched from several starting structures in PBEsol, corrected for its size, and set against HSE06's band edges", "program": "VASP 6.6.1, with our DFT code for the band edges and the permittivity, and pydefect 0.10.1 for the correction", "known_error": "This sort of defect wasn't checked systematically, but donors' levels deeper than 0.1 eV were 0.4 eV from measured ones on average, and anion vacancies' 0.6 eV; formation energies were 0.5 eV off for Schottky and Frenkel pairs, nearly all in halides, and a like calculation of neutral oxygen vacancies was 0.8 eV off."}, "notes": ["Charges from +1 to −1 were calculated, in a supercell of 48 atoms whose images lie 11.9 Å apart. There, at one mean-value k-point, away from Γ, VASP relaxed eleven defect structures with PBEsol, and then, with r²SCAN+rVV10, the best at each charge that the defect held. A relaxation stops, often at its first step in the second functional, once it is predicted to gain under 4 meV more in the first or 8 meV in the second, and that gain is counted. One that runs out of steps may have up to 50 meV left. The size correction (after Kumagai and Oba) uses a static permittivity of 8.0 to 8.1 by axis.", "The remaining notes are on the crystal's structure and ground state.", "r²SCAN+rVV10 puts Cu's and Ag's filled d levels too high, so such a compound's gap is typically 0.6 to 1.1 eV too narrow, and can close.", "With spin–orbit coupling a gap in r²SCAN+rVV10 is usually too narrow, so it needn't be nearer the real one than the gap without."], "caution": "Some of these results are doubtful; see the notes after them.", "structure": {"cell": {"a": 6.402, "c": 12.414}, "sites": [["Ag", "2a", 0, 0, 0], ["Mg", "4d", 0, 0.5, 0.25], ["Al", "2b", 0, 0, 0.5], ["Te", "8i", 0.2378, 0.2378, 0.3794]], "relaxed_in": "r²SCAN+rVV10", "starting_structure": "a calculated one from the Alexandria database"}, "values": {"host_band_gap_eV": 2.68, "stable_charges": [1, 0], "further_charges_may_be_stable": true, "transition_levels": [{"charges": "+1/0", "above_valence_band_eV": null, "below_conduction_band_eV": null}], "formation_energy_with_fermi_level_at_valence_band_top_eV": {"+1": -0.88, "0": null, "-1": 4.55}, "formation_energy_with_fermi_level_in_mid_gap_eV": 0.46, "growth_for_these_energies": {"favours_the_defect": "most", "chemical_potentials_from_elements_at_0_K_eV": {"Mg": -1.64, "Ag": 0.0}, "in_equilibrium_with": ["the phases into which the crystal would decompose, in its place", "elemental Ag", "solid AgAlTe₂ from the Materials Project", "solid MgAl₂Te₄ (structure by analogy)"]}, "opposite_growth": {"chemical_potentials_from_elements_at_0_K_eV": {"Mg": -1.97, "Ag": -0.08}, "in_equilibrium_with": ["the phases into which the crystal would decompose, in its place", "solid MgTe from the Materials Project", "solid Ag₂Te from the Materials Project", "solid MgTe₂ from the Materials Project"], "adds_to_formation_energy_eV": 0.26}, "unpaired_electrons": {"+1": 0, "0": 1}}, "ground_state": {"method": "r²SCAN+rVV10", "program": "our DFT code", "energy_above_hull_meV_per_atom": 6, "magnetic_order": "none"}, "notes_on_the_results": {"notes": ["Aligned by the mean electrostatic potential, HSE06's valence-band top lies 0.31 eV below r²SCAN+rVV10's, and its conduction-band bottom 0.07 eV above r²SCAN+rVV10's, whose gap is 2.30 eV with the supercell's settings. These values leave out spin–orbit coupling, which narrows the ground state's gap by 0.19 eV. Unless it is said below, a deep level stays put while those edges move, so its depth changes by that edge's shift.", "It isn't known whether the defect can turn negative.", "At a charge of +1, it has 4 Te at 2.80 Å, where Ag had 4 Te at 2.81 Å. At a charge of 0 the defect has the localised electron. 31% of its orbital is on one Al, with 42% in all on four Te nearby. The Al's 4 bonds to Te, of 2.61 to 2.66 Å, lengthen by between 0.10 and 0.14 Å.", "At a charge of −1 it or the atoms near it can rearrange, but the best such structure that was found misses being stable by 0.15 eV where it comes nearest: it has 3 Te at 2.81 Å and 2 Mg at 3.05 Å, where Ag had 4 Te at 2.81 Å (of which 1 Te is now 3.62 Å away), and lies 1.1 Å off the site.", "These energies put the crystal 6 meV per atom above its competing phases of other formulas, which is within the functional's error, so it is taken as level with them, which narrows the chemical potentials' range or fixes them.", "These further numbers aren't settled. The distortion that traps the electron costs 0.31 eV, so that its light would peak at 2.29 eV.", "At a charge of 0 the electron is loosely trapped. In our tests such ones came out up to 1.1 eV deeper than in HSE06, so that charge's energy and levels aren't settled.", "These numbers aren't settled, and are only for information. With the Fermi level at the valence-band top, the formation energy came out at 1.72 eV at a charge of 0. A localised carrier's energy is from an orbital of the distorted cell without it, and moves with its band edge from r²SCAN to HSE06. Counted from the valence-band top, the runs put the level (+1/0) at 2.60 eV.", "With the Fermi level less than 0.88 eV above the valence-band top its energy is below zero, so it would form until it had pushed the Fermi level back.", "Only the nearest neighbours are listed, so longer bonds may be left out. HSE06 often makes so wide a gap too narrow, by a few tenths of an eV or, in the widest, by over 2 eV, so levels may lie further from one edge or both than is given, and one just inside the true gap may be missed. The edges' error also passes into the formation energies of charged states, and of those with a shallow or localised carrier."]}, "run_times": {"this_property": ["Our DFT code, r²SCAN single point, 2 runs (8 atoms): 10 s (36 k-points) and 26 s (147 k-points) on 4 vCPUs.", "Our DFT code, r²SCAN single point with band energies, 3 runs (8 atoms): from 5 s (75 k-points, bands at 4 k-points) to 17 s (36 k-points, bands at 39 k-points) on 4 vCPUs (Intel Xeon 6975P-C), summing to 30 s.", "Our DFT code, HSE06 single point with band energies (8 atoms, 75 k-points, bands at 3 k-points): 78 s on 16 vCPUs (AMD EPYC).", "Our DFT code, r²SCAN DFPT Γ-point phonons, permittivity and Born charges with their ground state (8 atoms, 75 k-points, 7×7×7 k-mesh for the density and further k-points of its own for the field's response): 43 s on 16 vCPUs (AMD EPYC).", "pydefect, finite-size charge corrections, 14 runs: 2 to 3 s each on 4 vCPUs (AMD EPYC), summing to 32 s.", "Its runs, timed or not, include those on the perfect crystal, and any on an element, but not those behind its hull of competing phases."]}}